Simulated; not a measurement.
{"formula": "K2Ac2RhO7", "space_group": "R-3c", "property": "refractive index and optical absorption", "method": {"name": "r²SCAN by independent particles, moved to HSE06's gap, without excitons, local fields, phonons or spin–orbit coupling", "program": "dft", "known_error": "We have no test on magnets, and in our tests on 54 other crystals with direct gaps over 1.2 eV, it missed the refractive index measured below the gap by 3% on average."}, "notes": ["Spin–orbit coupling, which is left out, may change the gap and this spectrum.", "The onsets share the error of HSE06's gap. In our one test on a magnet of a 4d or 5d metal HSE06's gap was about 2 eV wider than the measured one, and in 44 magnetic insulators of 3d metals it missed by 0.7 eV on average.", "The remaining notes are on the crystal's structure and ground state.", "The magnetic orders were compared without spin–orbit coupling, which is strong on Rh, and can change which is lowest.", "r²SCAN can choose the wrong magnetic order, or give one to a crystal that really has none."], "caution": "Some of these results are doubtful; see the notes after them.", "structure": {"cell": {"a": 5.709, "c": 39.757}, "sites": [["K", "12c", 0, 0, 0.0861], ["Rh", "6b", 0, 0, 0], ["Ac", "12c", 0, 0, 0.1914], ["O", "6a", 0, 0, 0.25], ["O", "36f", 0.0136, 0.4699, 0.194]], "relaxed_in": "r²SCAN", "starting_structure": "a guess, made by putting other elements into another crystal's structure, and relaxing or resizing it with learned potentials"}, "values": {"refractive_index_at_long_wavelengths": 2.59, "electronic_permittivity": 6.72, "refractive_index_at_589_nm": 2.73, "refractive_index_at_589_nm_by_polarisation": {"across c": 2.56, "along c": 3.1}, "birefringence_at_long_wavelengths": 0.175, "birefringence_at_589_nm": 0.644, "abbe_number": null, "onset_of_direct_absorption_at_1_per_μm_eV": 1.3, "onset_above_band_gap_eV": 0.09, "onset_of_direct_absorption_at_10_per_μm_eV": 1.43, "direct_absorption_at_589_nm_per_μm": 29, "efficiency_of_an_ideal_solar_cell_0.5_μm_thick_by_direct_absorption_percent": 30.5}, "ground_state": {"method": "r²SCAN", "program": "dft", "energy_above_hull_meV_per_atom": 0, "magnetic_order": "antiferromagnetic"}, "notes_on_the_results": {"notes": ["Every transition is moved up by 0.77 eV, which makes the least direct gap 1.23 eV, as in HSE06. That is also its band gap, to within 0.02 eV.", "The transition across r²SCAN's least direct gap is forbidden or nearly so: its Kane energy 2|p|²/m is under 0.01 eV. No transition at that point up to 3.0 eV higher has a mean Kane energy of 1 eV.", "Some polarisation reaches 1 per μm at 1.29 eV, and at 1.43 eV all of them do, a spread of 0.14 eV. By axis, it is first reached at 1.30 eV across c and 1.31 eV along c.", "Up to 8 eV, the mean ε₂, smoothed by 0.1 eV, has 6 peaks, of which the lowest in energy and the most prominent are 5.2 at 1.6 eV, 7.7 at 2.1 eV, 5.1 at 5.9 eV and 5.1 at 7.6 eV.", "Light of 589 nm lies above the direct gap, so the index there is the real part of a complex one, which we haven't tested and which can change fast with the wavelength. The mean index doesn't rise from 656 nm to 486, where it is 3.27 and 1.60, so it has no Abbe number.", "Sunlight (AM1.5G) offers 39.1 mA/cm² above the band gap of 1.22 eV, of which a film 500 nm thick on a mirror, with no reflection at its front, absorbs 36.0. With only the radiative loss of a perfect absorber with that gap, a film's efficiency would be 30.5%. That is as uncertain as the absorption near the edge.", "The shift exceeds the gap that it corrects, so the strength of the absorption near the edge is uncertain. Where that absorption is strong, the index is uncertain too, even at long wavelengths. In a magnet one shift for all transitions is crude, and those within an ion's own shell, which colour many such crystals, are missing. Its magnetic order, with its orbitals, has less symmetry than the given structure, and so adds to any difference between polarisations. Domains, or warmth, would average that part out.", "The order of its spins splits polarisations that the given structure makes alike, so the spread of the onsets is unsure, and the birefringence may owe something to that order.", "HSE06 can hold up moments and open a false gap in a compound of a 4d or 5d metal that is really a metal, as many ruthenates and molybdates are.", "The remaining notes are on the crystal's structure and ground state.", "Without a U, the gap in r²SCAN of a compound with moments on an open d shell can be several times too narrow."]}, "run_times": {"this_property": ["HSE06 single point with band energies (48 atoms, 9 k-points, bands at 3 k-points, spin-polarised): 3.8 min on 32 vCPUs (Intel Xeon).", "r²SCAN single point with independent-particle optics, 2 runs (48 atoms, 72 k-points, spin-polarised): 5.5 min (1 k-point for the optics, 172 empty bands) and 4.4 h (270 empty bands, k·p interpolation between the k-points) on 16 vCPUs (Intel Xeon).", "Together these used 73 vCPU-hours."]}}